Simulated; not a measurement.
{"formula": "TlLaGeSe4", "space_group": "Pbca", "property": "point defect", "of": {"defect": "Al on Ge's site"}, "method": {"name": "r²SCAN+rVV10 supercell at one k-point, searched from several starting structures in PBEsol, corrected for its size, and set against HSE06's band edges", "program": "VASP 6.6.1, with our DFT code for the band edges and the permittivity, and pydefect 0.10.1 for the correction", "known_error": "Twenty-four acceptors' levels were 0.26 eV from measured ones on average, and mostly too deep, and localised holes were up to 0.8 eV too deep; formation energies were 0.5 eV off for Schottky and Frenkel pairs, nearly all in halides, and a like calculation of neutral oxygen vacancies was 0.8 eV off."}, "notes": ["The remaining notes are on the crystal's structure and ground state.", "The gap in r²SCAN+rVV10 is typically 20 to 30% too narrow, by our tests.", "With spin–orbit coupling a gap in r²SCAN+rVV10 is usually too narrow, so it needn't be nearer the real one than the gap without."], "caution": "Some of these results are doubtful; see the notes after them.", "values": {"host_band_gap_eV": 1.99, "stable_charges": [1, 0, -1], "transition_levels": [{"charges": "+1/0", "above_valence_band_eV": 0.02, "below_conduction_band_eV": 1.97}, {"charges": "0/-1", "above_valence_band_eV": 0.21, "below_conduction_band_eV": 1.78}], "formation_energy_with_fermi_level_at_valence_band_top_eV": {"+1": 0.92, "0": 0.94, "-1": 1.15}, "formation_energy_with_fermi_level_in_mid_gap_eV": 0.15, "growth_for_these_energies": {"favours_the_defect": "most", "chemical_potentials_from_elements_at_0_K_eV": {"Al": -2.67, "Ge": -0.96}, "in_equilibrium_with": ["solid LaSe₂ from the Materials Project", "solid TlAlSe₂ from the Materials Project"]}, "unpaired_electrons": {"+1": 0, "0": 1, "-1": 0}}, "structure": {"cell": {"a": 7.132, "b": 19.116, "c": 11.54}, "sites": [["Tl", "8c", 0.1695, 0.1969, 0.2476], ["La", "8c", 0.2277, 0.0664, 0.8935], ["Ge", "8c", 0.2158, 0.1134, 0.5564], ["Se", "8c", 0.0331, 0.685, 0.0015], ["Se", "8c", 0.0726, 0.5844, 0.4069], ["Se", "8c", 0.0932, 0.6605, 0.7031], ["Se", "8c", 0.1232, 0.0047, 0.6411]], "relaxed_in": "r²SCAN+rVV10", "starting_structure": "a measured one from the Crystallography Open Database"}, "ground_state": {"method": "r²SCAN+rVV10", "program": "our DFT code", "energy_above_hull_meV_per_atom": 0, "magnetic_order": "none"}, "notes_on_the_results": {"notes": ["Charges from +1 to −1 were calculated, in a supercell of 112 atoms whose images lie 13.6 Å apart. There, at one mean-value k-point, away from Γ, VASP relaxed ten defect structures with PBEsol, and then, with r²SCAN+rVV10, the best at each charge that the defect held. A relaxation stops, often at its first step in the second functional, once it is predicted to gain under 4 meV more in the first or 8 meV in the second, and that gain is counted. One that runs out of steps may have up to 50 meV left. The size correction (after Kumagai and Oba) uses a static permittivity taken as 14.4 to 19.1 by axis. In our DFT code's perturbation theory with r²SCAN a polar vibration is too near zero in frequency to fix the permittivity, and that vibration is taken as real and very soft.", "Aligned by the mean electrostatic potential, HSE06's valence-band top lies 0.20 eV below r²SCAN+rVV10's, and its conduction-band bottom 0.18 eV above r²SCAN+rVV10's, whose gap is 1.61 eV with the supercell's settings. These values leave out spin–orbit coupling, which narrows the ground state's gap by 0.13 eV. Unless it is said below, a deep level stays put while those edges move, so its depth changes by that edge's shift.", "At the level (0/−1) the hole is localised on a pair of Se that were 3.45 Å apart. Its energy is taken from the orbital that it empties, in the distorted cell with that orbital filled, since r²SCAN would spread it out, and moves with the valence-band top from r²SCAN to HSE06. In our tests holes that spread this far over their neighbours came out 0.2 to 0.3 eV too deep in a cell of the usual size. So this acceptor may really be shallow.", "At a charge of −1, it has 4 Se at 2.35 to 2.41 Å, where Ge had 4 Se at 2.34 to 2.39 Å. At a charge of +1, it has 4 Se at 2.34 to 2.50 Å, where Ge had 4 Se at 2.34 to 2.39 Å, and one Se atom has moved 1.0 Å off its site, and two Se have formed a bond of 2.46 Å. At a charge of 0 the defect has the localised hole. It is shared by two Se, which close from 3.45 to 3.19 Å and hold 40% and 17% of its orbital.", "The following capture's numbers are only for information, and aren't settled, since the carrier is loosely trapped, and in GaN such a one's emission came out 0.8 eV too low. At a charge of 0 the defect can capture an electron from the conduction-band bottom, which frees 1.78 eV. The atoms then move, by 4.9 amu^½ Å in mass-weighted distance, and give 0.39 eV to phonons, so the emission peaks at 1.39 eV. Of that relaxation, 0.09 eV is the correction for the cell's size, mostly for the ions' polarisation beyond it. The motion and its forces are only those within the cell. By the forces that set off that motion, the phonons' mean energy is 20 meV, and so the Huang–Rhys factor is 19. That makes the band 0.21 eV wide at half its height in the cold, and 0.34 eV at 300 K. The two states' parabolas cross 1.2 eV up, which is the classical barrier to capture without light. Any error in HSE06's gap passes into these energies.", "With the Fermi level less than 0.84 eV below the conduction-band bottom its energy is below zero, so it would form until it had pushed the Fermi level back.", "The level (+1/0) lies so near the valence-band top that the charge +1 may not be stable. The charge 0 is stable by only 0.09 eV, which is within this method's error, so it may not be stable at all. This Al has no valence electron left to give once the defect's charge is −1, so at +1 the further holes are on the host's atoms. Only the nearest neighbours are listed, so longer bonds may be left out.", "The remaining notes are on the crystal's structure and ground state.", "The ground state's band edges weren't searched for again with spin–orbit coupling, so its gap with that may be too wide."]}, "run_times": {"this_property": ["Our DFT code, r²SCAN single point (56 atoms, 6 k-points): 1.7 min on 4 vCPUs (Intel Xeon).", "Our DFT code, r²SCAN single point (56 atoms, 30 k-points): 59 s on 16 vCPUs (Intel Xeon).", "Our DFT code, r²SCAN single point with band energies, 5 runs (56 atoms): from 33 s (6 k-points, bands at 23 k-points) to 1.8 min (6 k-points, bands at 42 k-points) on 16 vCPUs, summing to 4.8 min.", "Our DFT code, HSE06 single point with band energies (56 atoms, 4 k-points, bands at 3 k-points): 17 min on 32 vCPUs (Intel Xeon).", "Our DFT code, r²SCAN DFPT Γ-point phonons, permittivity and Born charges with their ground state (56 atoms, 12 k-points, further k-points of its own for the field's response): 16 min on 16 vCPUs (Intel Xeon).", "pydefect, finite-size charge corrections, 16 runs: 2 to 10 s each on 4 vCPUs, summing to 54 s.", "Its runs, timed or not, include those on the perfect crystal, and any on an element, but not those behind its hull of competing phases."]}}